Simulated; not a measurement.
{"formula": "YAg", "space_group": "Pm-3m", "property": "surface energy and work function", "of": {"face": "(1 1 0)", "termination": "YAg, with YAg at 2.56 Å beneath it as cut"}, "method": {"name": "r²SCAN on a slab", "program": "dft", "known_error": "In our r²SCAN tests, work functions were 0.2 eV too low on average and up to 0.7 (37 faces of 16 crystals), and five elements' mean surface energies within 21% of measurement; compounds' are untested."}, "notes": ["The surface stress is rough: in our test on one face of a metal, it went from 0.8 to 1.9 N/m with the mesh and the thickness.", "The cut breaks 21.5 Y–Ag (3.14 Å), 10.8 Ag–Ag (3.63 Å) and 10.8 Y–Y (3.63 Å) bonds per nm², for the two new faces together.", "The slab is bare and stoichiometric. A learned potential (PET-OMat) chose its cut and starting positions, from which r²SCAN relaxed it. A reconstruction may have been missed, and no other thickness was tried."], "caution": "The crystal's structure or ground state is in some doubt; see the notes after the results.", "values": {"surface_energy_J_per_m2": 1.08, "work_function_eV": 3.35, "tensile_surface_stress_averaged_over_directions_N_per_m": 1.0, "outer_atoms_move_out_from_slab_middle_A": {"Y": 0.02, "Ag": -0.22}}, "structure": {"cell": {"a": 3.625}, "sites": [["Y", "1a", 0, 0, 0], ["Ag", "1b", 0.5, 0.5, 0.5]], "relaxed_in": "r²SCAN", "starting_structure": "a measured one from the Crystallography Open Database", "slab": {"atoms": 12, "thickness_A": 15.4, "surface_cell": {"a": 3.63, "b": 5.13, "gamma": 90.0}}}, "ground_state": {"method": "r²SCAN", "program": "dft", "energy_above_hull_meV_per_atom": 0, "magnetic_order": "none"}, "notes_on_the_results": {"notes": ["The remaining notes are on the crystal's structure and ground state.", "Learned potentials relaxed some other structures of this formula and put them higher, and DFT didn't calculate them, so one may still be lower."]}, "run_times": {"this_property": ["The learned potential PET-OMat, first guess at the structure, which DFT may not use (2 atoms): 11 s on 4 vCPUs (AMD EPYC).", "The learned potential PET-OMat, screening and relaxations of candidate slabs, 3 runs (at most 112 atoms): from 22 s (1 face) to 39 s (7 faces) on 16 vCPUs (AMD EPYC), summing to 83 s.", "r²SCAN relaxation in a fixed cell, 2 runs (cell with vacuum, 4 steps): 24 s (8 atoms, 100 k-points) and 45 s (12 atoms, 80 k-points) on 4 vCPUs (Intel Xeon 6975P-C).", "r²SCAN relaxation in a fixed cell, 3 runs (cell with vacuum, 4 steps): from 17 s (14 atoms, 64 k-points) to 52 s (28 atoms, 40 k-points) on 16 vCPUs, summing to 92 s.", "r²SCAN single point, 9 runs: from 6 s (2 atoms, 4,050 k-points) to 1.9 min (28 atoms, 77 k-points, cell with vacuum) on 4 vCPUs, summing to 5.6 min.", "r²SCAN single point (16 atoms, 120 k-points, cell with vacuum): 28 s on 16 vCPUs (AMD EPYC).", "Together these used 82 vCPU-minutes.", "These runs were for 5 cuts of its faces together."]}}